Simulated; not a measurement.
{"series": "recombinative desorption, as the reaction changes (crystal: Si; face: (001)-2×1; cover of the other sites: H; site: the two atoms of one dimer; a guest atom: with one Ge atom in the nearest like top site that isn't bonded to the site)", "what_changes": "the reaction", "about": "These values are gathered from the members' own records, and the series may have further members that aren't given here. A pair of members is compared in the methods that have both. The methods disagree on it if two put it in opposite orders, each by more than any stated margin, and it's otherwise too close to tell if one is within that margin. Signs are counted likewise. A percentage is null where the mean size is within the margin. Agreement between methods doesn't show that they're right.", "quantities": [{"quantity": "the largest rise on the whole way from the reactants to the products, any desorption included, in eV", "methods_and_checks": ["Plane-wave PAW DFT on slabs in the DFT code, with no zero-point terms. A learned potential proposed the structures, r²SCAN+rVV10 converged them, and any other method is a single point on those. This sort of step missed our check against measurements. Against 6 measured barriers to the desorption of H₂ from Si, Ge and diamond, and of HCl and HBr from Ge, with zero-point terms added and the lowest of our mechanisms for each, r²SCAN+rVV10 was off by 0.33 eV on average (15% of their mean size), and too high in 4. On the same structures the error was 0.34 eV (15%) in HSE06-D3(BJ), 0.43 eV (19%) in rev-vdW-DF2, 0.49 eV (21%) in RPBE. Of 8 differences over 0.3 eV between those cases, r²SCAN+rVV10 had the right sign in 8, and was off by 0.63 eV (39%) on average. Most of the references rest on desorption peaks with an assumed prefactor, and are uncertain by about 15%. The largest misses, on diamond, are each for one mechanism. RPBE has no dispersion term, so can put a state that dispersion binds, as it does a large adsorbed molecule, far too high. The methods' agreement is therefore also counted without it. A value “on a cluster” is a hybrid's on the slab, corrected to the named method on a cluster that is cut from it, and so isn't independent of that hybrid's."], "members": [{"member": "Cl* + H* → HCl(g), at the two atoms of one dimer (Si–Cl and Si–H)", "note": "No saddle was found. Its own record lists a doubt.", "r²SCAN+rVV10": 3.07, "CCSD(T) on a cluster": 2.99, "HSE06-D3(BJ)": 3.02, "rev-vdW-DF2": 2.82, "RPBE": 2.5, "ωB97M-V on a cluster": 3.12}, {"member": "H* + H* → H₂(g), at the two atoms of one dimer (Si–H and Si–H)", "r²SCAN+rVV10": 2.68, "CCSD(T) on a cluster": 2.88, "HSE06-D3(BJ)": 2.65, "rev-vdW-DF2": 2.52, "RPBE": 2.53, "ωB97M-V on a cluster": 2.86}], "agreement": {"margin": 0.03, "all methods but CCSD(T) on a cluster and RPBE and ωB97M-V on a cluster": {"on_each_member's_sign": {"agree": 2, "disagree": 0}, "on_each_pair's_order": {"agree": 1, "disagree": 0}}, "all methods": {"on_each_member's_sign": {"agree": 2, "disagree": 0}, "on_each_pair's_order": {"agree": 0, "disagree": 0, "too_close_to_tell": 1}}, "HSE06-D3(BJ) against r²SCAN+rVV10": {"on_each_member's_sign": {"agree": 2, "disagree": 0}, "on_each_pair's_order": {"agree": 1, "disagree": 0}, "mean_difference": -0.04, "mean_absolute_difference_as_percent_of_the_mean_size": 1.4, "mean_absolute_difference_in_changes_between_members_as_percent_of_their_mean_size": 5.1}, "rev-vdW-DF2 against r²SCAN+rVV10": {"on_each_member's_sign": {"agree": 2, "disagree": 0}, "on_each_pair's_order": {"agree": 1, "disagree": 0}, "mean_difference": -0.205, "mean_absolute_difference_as_percent_of_the_mean_size": 7.1, "mean_absolute_difference_in_changes_between_members_as_percent_of_their_mean_size": 23.1}, "CCSD(T) on a cluster against r²SCAN+rVV10": {"on_each_member's_sign": {"agree": 2, "disagree": 0}, "on_each_pair's_order": {"agree": 1, "disagree": 0}, "mean_difference": 0.06, "mean_absolute_difference_as_percent_of_the_mean_size": 4.9, "mean_absolute_difference_in_changes_between_members_as_percent_of_their_mean_size": 71.8}, "RPBE against r²SCAN+rVV10": {"on_each_member's_sign": {"agree": 2, "disagree": 0}, "on_each_pair's_order": {"agree": 0, "disagree": 0, "too_close_to_tell": 1}, "mean_difference": -0.36, "mean_absolute_difference_as_percent_of_the_mean_size": 12.5, "mean_absolute_difference_in_changes_between_members_as_percent_of_their_mean_size": 107.7}, "ωB97M-V on a cluster against r²SCAN+rVV10": {"on_each_member's_sign": {"agree": 2, "disagree": 0}, "on_each_pair's_order": {"agree": 1, "disagree": 0}, "mean_difference": 0.115, "mean_absolute_difference_as_percent_of_the_mean_size": 4.0, "mean_absolute_difference_in_changes_between_members_as_percent_of_their_mean_size": 33.3}}}, {"quantity": "the reaction energy, in eV", "methods_and_checks": ["Plane-wave PAW DFT on slabs in the DFT code, with no zero-point terms. A learned potential proposed the structures, r²SCAN+rVV10 converged them, and any other method is a single point on those. This sort of step missed our check against measurements. Against 6 measured barriers to the desorption of H₂ from Si, Ge and diamond, and of HCl and HBr from Ge, with zero-point terms added and the lowest of our mechanisms for each, r²SCAN+rVV10 was off by 0.33 eV on average (15% of their mean size), and too high in 4. On the same structures the error was 0.34 eV (15%) in HSE06-D3(BJ), 0.43 eV (19%) in rev-vdW-DF2, 0.49 eV (21%) in RPBE. Of 8 differences over 0.3 eV between those cases, r²SCAN+rVV10 had the right sign in 8, and was off by 0.63 eV (39%) on average. Most of the references rest on desorption peaks with an assumed prefactor, and are uncertain by about 15%. The largest misses, on diamond, are each for one mechanism. RPBE has no dispersion term, so can put a state that dispersion binds, as it does a large adsorbed molecule, far too high. The methods' agreement is therefore also counted without it. A value “on a cluster” is a hybrid's on the slab, corrected to the named method on a cluster that is cut from it, and so isn't independent of that hybrid's."], "members": [{"member": "Cl* + H* → HCl(g), at the two atoms of one dimer (Si–Cl and Si–H)", "note": "Its own record lists a doubt.", "r²SCAN+rVV10": 3.07, "CCSD(T) on a cluster": 2.99, "HSE06-D3(BJ)": 3.02, "rev-vdW-DF2": 2.82, "RPBE": 2.5, "ωB97M-V on a cluster": 3.12}, {"member": "H* + H* → H₂(g), at the two atoms of one dimer (Si–H and Si–H)", "r²SCAN+rVV10": 2.22, "CCSD(T) on a cluster": 2.19, "HSE06-D3(BJ)": 2.2, "rev-vdW-DF2": 1.96, "RPBE": 1.84, "ωB97M-V on a cluster": 2.3}], "agreement": {"margin": 0.03, "all methods but CCSD(T) on a cluster and RPBE and ωB97M-V on a cluster": {"on_each_member's_sign": {"agree": 2, "disagree": 0}, "on_each_pair's_order": {"agree": 1, "disagree": 0}}, "all methods": {"on_each_member's_sign": {"agree": 2, "disagree": 0}, "on_each_pair's_order": {"agree": 1, "disagree": 0}}, "HSE06-D3(BJ) against r²SCAN+rVV10": {"on_each_member's_sign": {"agree": 2, "disagree": 0}, "on_each_pair's_order": {"agree": 1, "disagree": 0}, "mean_difference": -0.035, "mean_absolute_difference_as_percent_of_the_mean_size": 1.3, "mean_absolute_difference_in_changes_between_members_as_percent_of_their_mean_size": 3.5}, "rev-vdW-DF2 against r²SCAN+rVV10": {"on_each_member's_sign": {"agree": 2, "disagree": 0}, "on_each_pair's_order": {"agree": 1, "disagree": 0}, "mean_difference": -0.255, "mean_absolute_difference_as_percent_of_the_mean_size": 9.6, "mean_absolute_difference_in_changes_between_members_as_percent_of_their_mean_size": 1.2}, "CCSD(T) on a cluster against r²SCAN+rVV10": {"on_each_member's_sign": {"agree": 2, "disagree": 0}, "on_each_pair's_order": {"agree": 1, "disagree": 0}, "mean_difference": -0.055, "mean_absolute_difference_as_percent_of_the_mean_size": 2.1, "mean_absolute_difference_in_changes_between_members_as_percent_of_their_mean_size": 5.9}, "RPBE against r²SCAN+rVV10": {"on_each_member's_sign": {"agree": 2, "disagree": 0}, "on_each_pair's_order": {"agree": 1, "disagree": 0}, "mean_difference": -0.475, "mean_absolute_difference_as_percent_of_the_mean_size": 18.0, "mean_absolute_difference_in_changes_between_members_as_percent_of_their_mean_size": 22.4}, "ωB97M-V on a cluster against r²SCAN+rVV10": {"on_each_member's_sign": {"agree": 2, "disagree": 0}, "on_each_pair's_order": {"agree": 1, "disagree": 0}, "mean_difference": 0.065, "mean_absolute_difference_as_percent_of_the_mean_size": 2.5, "mean_absolute_difference_in_changes_between_members_as_percent_of_their_mean_size": 3.5}}}]}